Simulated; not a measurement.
{"formula": "Fe(SO4)2", "space_group": "P1", "property": "electric field gradients and quadrupole couplings", "method": {"name": "r²SCAN+U (U = 2.5 eV on Fe)", "program": "dft", "known_error": "In our tests on 74 crystals, none a known magnet or with a U, 83 quadrupole couplings lay typically 10% from the measured ones, but small ones can be far off, and in four salts with nearly degenerate d orbitals Fe's Mössbauer splittings were mostly 1.6 to 3 times too large."}, "notes": ["The gradients are for atoms at rest. Vzz is the tensor's principal value of largest size. A coupling is the size of eQVzz/h, for the isotope's tabulated quadrupole moment Q (Stone, IAEA, INDC(NDS)-0833, 2021). A site's number counts its element's sites in the structure's order.", "The gradients are those of the magnetic state, whose order, uneven filling of the orbitals or slight distortion can give a site a gradient or an asymmetry that the structure's symmetry forbids. Where it makes a site's atoms differ, the largest is given. An NQR line leaves out the hyperfine field of that order, which would split it.", "The remaining notes are on the crystal's structure and ground state.", "In our tests on oxides, the gap in r²SCAN with a U missed measured ones by 0.5 eV on average, and was about as often too wide as too narrow.", "r²SCAN+U can choose the wrong magnetic order, or give one to a crystal that really has none."], "caution": "Some of these results are doubtful; see the notes after them.", "structure": {"cell": {"a": 8.152, "b": 8.182, "c": 8.839, "alpha": 90.31, "beta": 117, "gamma": 119.34}, "sites": [["Fe", "1a", 0, 0, 0], ["Fe", "1a", 0.0045, 0.4941, 0.5173], ["Fe", "1a", 0.4075, 0.1999, 0.611], ["S", "1a", 0.198, 0.8017, 0.312], ["S", "1a", 0.2196, 0.8918, 0.8165], ["S", "1a", 0.4971, 0.6071, 0.8064], ["S", "1a", 0.5027, 0.3881, 0.3182], ["S", "1a", 0.9208, 0.3131, 0.8201], ["S", "1a", 0.9243, 0.1046, 0.3252], ["O", "1a", 0.0115, 0.3167, 0.3678], ["O", "1a", 0.0346, 0.6736, 0.3575], ["O", "1a", 0.0439, 0.7043, 0.6721], ["O", "1a", 0.084, 0.8296, 0.1412], ["O", "1a", 0.0867, 0.0705, 0.4692], ["O", "1a", 0.0948, 0.463, 0.9859], ["O", "1a", 0.1092, 0.9785, 0.8422], ["O", "1a", 0.307, 0.2338, 0.1517], ["O", "1a", 0.3288, 0.7257, 0.3124], ["O", "1a", 0.3426, 0.6378, 0.6573], ["O", "1a", 0.3487, 0.8629, 0.9797], ["O", "1a", 0.3726, 0.028, 0.7619], ["O", "1a", 0.377, 0.9944, 0.4526], ["O", "1a", 0.4302, 0.4006, 0.7675], ["O", "1a", 0.443, 0.3707, 0.4589], ["O", "1a", 0.4843, 0.6465, 0.9626], ["O", "1a", 0.5745, 0.5829, 0.3034], ["O", "1a", 0.6776, 0.3479, 0.3726], ["O", "1a", 0.7192, 0.7362, 0.8361], ["O", "1a", 0.7209, 0.9858, 0.3212], ["O", "1a", 0.7239, 0.3262, 0.7523], ["O", "1a", 0.8531, 0.1119, 0.8348], ["O", "1a", 0.9065, 0.0501, 0.1564], ["O", "1a", 0.9816, 0.3335, 0.682]], "relaxed_in": "r²SCAN+U (U = 2.5 eV on Fe)", "starting_structure": "a calculated one from the Alexandria database"}, "values": {"sites": {"Fe1": {"Vzz_1e21_V_per_m2": 0.99, "asymmetry": 0.95}, "Fe2": {"Vzz_1e21_V_per_m2": -1.02, "asymmetry": 0.57}, "Fe3": {"Vzz_1e21_V_per_m2": 3.73, "asymmetry": 0.24}, "S1": {"Vzz_1e21_V_per_m2": 2.27, "asymmetry": 0.57, "isotope": "33S", "quadrupole_coupling_size_MHz": 3.82, "highest_NQR_line_MHz": 2.01}, "S2": {"Vzz_1e21_V_per_m2": -2.74, "asymmetry": 0.47, "isotope": "33S", "quadrupole_coupling_size_MHz": 4.6, "highest_NQR_line_MHz": 2.38}, "S3": {"Vzz_1e21_V_per_m2": 1.47, "asymmetry": 0.71, "isotope": "33S", "quadrupole_coupling_size_MHz": 2.46, "highest_NQR_line_MHz": 1.33}, "S4": {"Vzz_1e21_V_per_m2": -3.97, "asymmetry": 0.61, "isotope": "33S", "quadrupole_coupling_size_MHz": 6.67, "highest_NQR_line_MHz": 3.54}, "S5": {"Vzz_1e21_V_per_m2": -3.86, "asymmetry": 0.47, "isotope": "33S", "quadrupole_coupling_size_MHz": 6.47, "highest_NQR_line_MHz": 3.35}, "S6": {"Vzz_1e21_V_per_m2": -3.88, "asymmetry": 0.61, "isotope": "33S", "quadrupole_coupling_size_MHz": 6.51, "highest_NQR_line_MHz": 3.45}, "O1": {"Vzz_1e21_V_per_m2": 13.7, "asymmetry": 0.06, "Vzz_axis": "towards a neighbouring S", "isotope": "17O", "quadrupole_coupling_size_MHz": 8.48, "highest_NQR_line_MHz": 2.54}, "O2": {"Vzz_1e21_V_per_m2": 13.6, "asymmetry": 0.12, "Vzz_axis": "towards a neighbouring S", "isotope": "17O", "quadrupole_coupling_size_MHz": 8.44, "highest_NQR_line_MHz": 2.52}, "O3": {"Vzz_1e21_V_per_m2": 13.6, "asymmetry": 0.24, "Vzz_axis": "towards a neighbouring S", "isotope": "17O", "quadrupole_coupling_size_MHz": 8.43, "highest_NQR_line_MHz": 2.5}, "O4": {"Vzz_1e21_V_per_m2": 14.1, "asymmetry": 0.34, "Vzz_axis": "towards a neighbouring S", "isotope": "17O", "quadrupole_coupling_size_MHz": 8.71, "highest_NQR_line_MHz": 2.55}, "O5": {"Vzz_1e21_V_per_m2": 13.3, "asymmetry": 0.67, "Vzz_axis": "at 14° to its shortest bond (to S)", "isotope": "17O", "quadrupole_coupling_size_MHz": 8.22, "highest_NQR_line_MHz": 2.3}, "O6": {"Vzz_1e21_V_per_m2": 10.7, "asymmetry": 0.41, "Vzz_axis": "towards a neighbouring S", "isotope": "17O", "quadrupole_coupling_size_MHz": 6.61, "highest_NQR_line_MHz": 1.92}, "O7": {"Vzz_1e21_V_per_m2": 13.2, "asymmetry": 0.41, "Vzz_axis": "towards a neighbouring S", "isotope": "17O", "quadrupole_coupling_size_MHz": 8.14, "highest_NQR_line_MHz": 2.37}, "O8": {"Vzz_1e21_V_per_m2": 14.7, "asymmetry": 0.16, "Vzz_axis": "towards a neighbouring S", "isotope": "17O", "quadrupole_coupling_size_MHz": 9.08, "highest_NQR_line_MHz": 2.71}, "O9": {"Vzz_1e21_V_per_m2": -16.2, "asymmetry": 0.15, "Vzz_axis": "at 89° to its shortest bond (to S)", "isotope": "17O", "quadrupole_coupling_size_MHz": 10.0, "highest_NQR_line_MHz": 2.99}, "O10": {"Vzz_1e21_V_per_m2": 12.4, "asymmetry": 0.29, "Vzz_axis": "towards a neighbouring S", "isotope": "17O", "quadrupole_coupling_size_MHz": 7.65, "highest_NQR_line_MHz": 2.26}, "O11": {"Vzz_1e21_V_per_m2": 9.33, "asymmetry": 0.92, "Vzz_axis": "towards a neighbouring S", "isotope": "17O", "quadrupole_coupling_size_MHz": 5.77, "highest_NQR_line_MHz": 1.55}, "O12": {"Vzz_1e21_V_per_m2": 14.1, "asymmetry": 0.24, "Vzz_axis": "towards a neighbouring S", "isotope": "17O", "quadrupole_coupling_size_MHz": 8.75, "highest_NQR_line_MHz": 2.6}, "O13": {"Vzz_1e21_V_per_m2": -12.7, "asymmetry": 0.98, "isotope": "17O", "quadrupole_coupling_size_MHz": 7.88, "highest_NQR_line_MHz": 2.09}, "O14": {"Vzz_1e21_V_per_m2": 13.4, "asymmetry": 0.51, "Vzz_axis": "towards a neighbouring S", "isotope": "17O", "quadrupole_coupling_size_MHz": 8.29, "highest_NQR_line_MHz": 2.38}, "O15": {"Vzz_1e21_V_per_m2": 13.4, "asymmetry": 0.73, "Vzz_axis": "at 14° to its shortest bond (to S)", "isotope": "17O", "quadrupole_coupling_size_MHz": 8.27, "highest_NQR_line_MHz": 2.29}, "O16": {"Vzz_1e21_V_per_m2": -14.6, "asymmetry": 0.17, "Vzz_axis": "at 89° to its shortest bond (to S)", "isotope": "17O", "quadrupole_coupling_size_MHz": 9.05, "highest_NQR_line_MHz": 2.7}, "O17": {"Vzz_1e21_V_per_m2": -9.91, "asymmetry": 0.96, "Vzz_axis": "at 88° to its shortest bond (to S)", "isotope": "17O", "quadrupole_coupling_size_MHz": 6.14, "highest_NQR_line_MHz": 1.63}, "O18": {"Vzz_1e21_V_per_m2": 13.9, "asymmetry": 0.07, "Vzz_axis": "towards a neighbouring S", "isotope": "17O", "quadrupole_coupling_size_MHz": 8.61, "highest_NQR_line_MHz": 2.58}, "O19": {"Vzz_1e21_V_per_m2": 13.8, "asymmetry": 0.16, "Vzz_axis": "towards a neighbouring S", "isotope": "17O", "quadrupole_coupling_size_MHz": 8.57, "highest_NQR_line_MHz": 2.56}, "O20": {"Vzz_1e21_V_per_m2": -10.3, "asymmetry": 0.86, "Vzz_axis": "at 88° to its shortest bond (to S)", "isotope": "17O", "quadrupole_coupling_size_MHz": 6.36, "highest_NQR_line_MHz": 1.72}, "O21": {"Vzz_1e21_V_per_m2": 14.2, "asymmetry": 0.3, "Vzz_axis": "towards a neighbouring S", "isotope": "17O", "quadrupole_coupling_size_MHz": 8.82, "highest_NQR_line_MHz": 2.6}, "O22": {"Vzz_1e21_V_per_m2": 13.8, "asymmetry": 0.28, "Vzz_axis": "towards a neighbouring S", "isotope": "17O", "quadrupole_coupling_size_MHz": 8.57, "highest_NQR_line_MHz": 2.53}, "O23": {"Vzz_1e21_V_per_m2": 14.7, "asymmetry": 0.18, "Vzz_axis": "towards a neighbouring S", "isotope": "17O", "quadrupole_coupling_size_MHz": 9.1, "highest_NQR_line_MHz": 2.71}, "O24": {"Vzz_1e21_V_per_m2": 14.1, "asymmetry": 0.1, "Vzz_axis": "towards a neighbouring S", "isotope": "17O", "quadrupole_coupling_size_MHz": 8.71, "highest_NQR_line_MHz": 2.61}}}, "ground_state": {"method": "r²SCAN+U", "program": "dft", "energy_above_hull_meV_per_atom": 102, "magnetic_order": "ferrimagnetic"}, "notes_on_the_results": {"notes": ["By Löwdin's projections, O23's p orbital along the axis of Vzz holds 1.47 electrons, and the two across it 1.79 each on average; O8's p orbital along the axis of Vzz holds 1.47 electrons, and the two across it 1.79 each on average; O9's p orbital along the axis of Vzz holds 1.81 electrons, and the two across it 1.41 each on average. These counts move charge from anions to cations, so they compare only between sites with like neighbours, and to about 0.03 electron. In our tests such counts followed large changes of a gradient, but not always those of about 10%.", "Where the asymmetry is near 1, Vzz's sign and axis say little.", "The remaining notes are on the crystal's structure and ground state.", "The crystal's relaxation began in space group R3 with 33 atoms in the primitive cell, and didn't keep that symmetry.", "The electrons with a U may settle in several states, and this is the lowest that a search found in this cell."]}, "run_times": {"this_property": ["r²SCAN+U single point with electric field gradients (33 atoms, 108 k-points, spin-polarised): 2.4 min on 16 vCPUs (AMD EPYC).", "r²SCAN+U single point (33 atoms, 108 k-points, spin-polarised): 2.9 min on 16 vCPUs (AMD EPYC).", "Together these used 85 vCPU-minutes."]}}